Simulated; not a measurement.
{"formula": "WMo3Te2Se2S4", "space_group": "P3m1", "property": "band gap", "method": {"name": "HSE06, without phonons or spin–orbit coupling, but for the values that name the coupling", "program": "dft", "known_error": "In our tests HSE06 closed several narrow gaps, of up to 0.3 eV, and an optical one of 0.75 eV. A zero can also be false where the real crystal has a lower symmetry."}, "notes": ["The calculation keeps the crystal's symmetry, so it could miss a gap that needs orbitals or charges to order, or atoms to pair."], "caution": "The crystal's structure or ground state is in some doubt; see the notes after the results.", "values": {"band_gap_eV": 0.0, "band_gap_with_spin_orbit_eV": 0.0}, "structure": {"cell": {"a": 3.286, "c": 26.181}, "sites": [["W", "1a", 0, 0, 0], ["Mo", "1a", 0, 0, 0.5088], ["Mo", "1b", "1/3", "2/3", 0.243], ["Mo", "1b", "1/3", "2/3", 0.7654], ["Te", "1b", "1/3", "2/3", 0.4363], ["Te", "1b", "1/3", "2/3", 0.5814], ["Se", "1a", 0, 0, 0.1794], ["Se", "1a", 0, 0, 0.3065], ["S", "1a", 0, 0, 0.7073], ["S", "1a", 0, 0, 0.8235], ["S", "1b", "1/3", "2/3", 0.0583], ["S", "1b", "1/3", "2/3", 0.9417]], "relaxed_in": "r²SCAN+rVV10", "starting_structure": "a calculated one from the Alexandria database"}, "ground_state": {"method": "r²SCAN+rVV10", "program": "dft", "energy_above_hull_meV_per_atom": 58, "band_gap_eV": 0.0, "band_gap_with_spin_orbit_eV": 0.0, "magnetic_order": "none"}, "notes_on_the_results": {"notes": ["The valence and conduction bands overlap, by at least 0.09 eV.", "When HSE06 is made self-consistent with spin–orbit coupling, any gap is still under 0.05 eV.", "The remaining notes are on the crystal's structure and ground state.", "The crystal's relaxation moved far from the starting structure.", "The ground state's bands, in r²SCAN+rVV10, touch or overlap only slightly, and that functional can close a real gap."]}, "run_times": {"this_property": ["HSE06 single point with band energies (12 atoms, 64 k-points, bands at 5 k-points): 59 s on 16 vCPUs (AMD EPYC).", "HSE06 single point (12 atoms, 64 k-points): 25 s on 16 vCPUs (AMD EPYC).", "HSE06+SOC single point with band energies (12 atoms, 64 k-points, bands at 2 k-points): 5.8 min on 32 vCPUs (AMD EPYC).", "Together these used 3.5 vCPU-hours."]}}